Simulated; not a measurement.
{"formula": "YAu3", "space_group": "Pmmn", "property": "orbital make-up of the electronic states", "method": {"name": "r²SCAN, with Löwdin's projections of the states", "program": "our DFT code", "known_error": "In our tests on 61 crystals, our DFT code and VASP agreed within 0.05 eV on a centre and 1 point on a share nine times in ten, but another choice of orbitals often changes a share by 10 to 60% of itself, and typically moves a centre by 0.1 eV, or by 0.3 for an early metal's d and 0.7 for a metal's p."}, "notes": ["Our DFT code projects the states on free atoms' orbitals, made orthogonal by Löwdin's method, and our own script averages over energy, so counts and shares are approximate.", "A shell's centre is the mean energy of the middle 80% of its filled states, over all its element's atoms, and its marks are the means around their 10% and 90% points. Its count includes its share of the bonds, so a formally empty shell has one too.", "Energies are from the Fermi level, and states are counted down to −12 eV, or −17 for Y 4d. A shell may have gaps between its marks, so its centre is a mean and needn't be a level. Weight in a distant band can pull a mark far out, and the centre too.", "Densities of states are of both spins, and are converged to about 5%, except beside narrow peaks and in dips. Those at the Fermi level are averaged over about 0.1 eV, so beside a steep edge they take in its tail.", "The d shell of Y is wide enough to take in part of the neighbours' states, so its weight in the filled states and at the Fermi level can be too high.", "These states are calculated without spin–orbit coupling, which would split Au 5d."], "caution": "Some of these results are doubtful; see the notes after them.", "values": {"filled_shells": {"Y 4d": {"electrons_per_atom": 2.2, "centre_eV": -3.15, "lower_mark_eV": -6.3, "upper_mark_eV": -0.4}, "Au 5d": {"electrons_per_atom": 9.7, "centre_eV": -4.6, "lower_mark_eV": -6.0, "upper_mark_eV": -3.1}}, "states_at_the_fermi_level_per_eV_per_atom": 0.32, "mean_states_per_eV_per_atom_in_ranges_from_the_fermi_level": {"−1.5 to 0 eV": 0.34, "−0.3 to 0 eV": 0.37, "0 to 0.3 eV": 0.29, "0 to 1.5 eV": 0.35}, "shares_at_the_fermi_level_percent": {"Y 4d": 44, "Au 5d": 12, "the rest": 44}, "states_at_the_fermi_level_per_eV_per_atom_of_its_element": {"Y 4d": 0.56, "Au 5d": 0.052}}, "structure": {"origin_choice": 2, "cell": {"a": 5.027, "b": 6.168, "c": 5.114}, "sites": [["Y", "2a", 0.25, 0.25, 0.1551], ["Au", "2b", 0.25, 0.75, 0.1678], ["Au", "4e", 0.25, 0.5078, 0.6606]], "relaxed_in": "r²SCAN", "starting_structure": "a calculated one from the Materials Project"}, "ground_state": {"method": "r²SCAN", "program": "our DFT code", "energy_above_hull_meV_per_atom": 0, "magnetic_order": "none"}, "notes_on_the_results": {"notes": ["Within 1.5 eV of the Fermi level the density of states, per eV and atom and averaged over about 0.1 eV, is highest (0.44) at +0.70 eV. Within 1.5 eV of the Fermi level it is lowest (0.27) at the upper end of that range.", "The rest of the states lies in shells that aren't named, such as most elements' outer s, or in no orbital, as between the atoms. At the Fermi level it is so large that the named shells are a poor description. Most metals' empty p shells aren't projected on, so their neighbours' counts and shares take in part of that weight.", "The remaining notes are on the crystal's structure and ground state.", "Learned potentials relaxed some other structures of this formula and put them higher, and DFT didn't calculate them, so one may still be lower."]}, "run_times": {"this_property": ["Our DFT code, r²SCAN single point with density of states (8 atoms, 294 k-points, 1,859-point k-mesh for the density of states): 24 s on 16 vCPUs (AMD EPYC)."]}}